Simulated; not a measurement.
{"formula": "ScInSe2", "space_group": "R3m", "property": "point defect", "of": {"defect": "Sc vacancy"}, "method": {"name": "r²SCAN+rVV10 supercell at one k-point, searched from several starting structures in PBEsol, corrected for its size, and set against HSE06's band edges", "program": "VASP 6.6.1, with our DFT code for the band edges and the permittivity, and pydefect 0.10.1 for the correction", "known_error": "This sort of defect wasn't checked systematically, but donors' levels deeper than 0.1 eV were 0.4 eV from measured ones on average, and anion vacancies' 0.6 eV; formation energies were 0.5 eV off for Schottky and Frenkel pairs, nearly all in halides, and a like calculation of neutral oxygen vacancies was 0.8 eV off; those tests had no host whose gap r²SCAN closes."}, "caution": "Some of these results are doubtful; see the notes after them.", "structure": {"cell": {"a": 3.869, "c": 23.192}, "sites": [["Sc", "3a", 0, 0, 0], ["In", "3a", 0, 0, 0.168], ["Se", "3a", 0, 0, 0.3999], ["Se", "3a", 0, 0, 0.6007]], "relaxed_in": "r²SCAN+rVV10", "starting_structure": "a calculated one from the Alexandria database"}, "values": {"host_band_gap_eV": 0.4, "stable_charges": [0, -1, -2, -3], "transition_levels": [{"charges": "0/-1", "above_valence_band_eV": 0.0, "below_conduction_band_eV": 0.39, "kind": "shallow acceptor"}, {"charges": "-1/-2", "above_valence_band_eV": 0.01, "below_conduction_band_eV": 0.39, "kind": "shallow acceptor"}, {"charges": "-2/-3", "above_valence_band_eV": 0.02, "below_conduction_band_eV": 0.38, "kind": "shallow acceptor"}], "formation_energy_with_fermi_level_at_valence_band_top_eV": {"0": 0.96, "-1": 0.96, "-2": 0.97, "-3": 0.98}, "formation_energy_with_fermi_level_in_mid_gap_eV": 0.39, "growth_for_these_energies": {"favours_the_defect": "most", "chemical_potentials_from_elements_at_0_K_eV": {"Sc": -2.98}, "in_equilibrium_with": ["the phases into which the crystal would decompose, in its place", "elemental In", "solid InSe from the Materials Project", "solid Sc₂Se₃ from the Materials Project"]}}, "ground_state": {"method": "r²SCAN+rVV10", "program": "our DFT code", "energy_above_hull_meV_per_atom": 46, "magnetic_order": "none"}, "notes_on_the_results": {"notes": ["Charges from +1 to −3 were calculated, in a supercell of 48 atoms whose images lie 11.2 Å apart. There, at one mean-value k-point, away from Γ, VASP relaxed 21 defect structures with PBEsol, and then, with r²SCAN+rVV10, the best at each charge that the defect held. A relaxation stops, often at its first step in the second functional, once it is predicted to gain under 4 meV more in the first or 8 meV in the second, and that gain is counted. One that runs out of steps may have up to 50 meV left. The size correction (after Kumagai and Oba) uses a static permittivity of 31 to 83 by axis. That permittivity may not be converged.", "Aligned by the mean electrostatic potential, HSE06's valence-band top lies 0.08 eV below r²SCAN+rVV10's, and its conduction-band bottom 0.24 eV above r²SCAN+rVV10's, whose gap is 0.08 eV with the supercell's settings. Unless it is said below, a deep level stays put while those edges move, so its depth changes by that edge's shift.", "The level (0/−1) is shallow: no deeper state of its hole was found by a search that began in PBEsol, and a hydrogen-like model with a calculated band mass of 0.23 free-electron masses binds it by under 0.01 eV. The level (−1/−2) is shallow: no deeper state of its hole was found by a search that began in PBEsol, and a hydrogen-like model with a calculated band mass of 0.23 free-electron masses binds it by under 0.01 eV. The level (−2/−3) is shallow: no deeper state of its hole was found by a search that began in PBEsol, and a hydrogen-like model with a calculated band mass of 0.23 free-electron masses binds it by roughly 0.016 eV.", "At a charge of −3, its 6 nearest Se (at first 2.71 Å away) move about 0.1 Å outwards.", "These energies put the crystal 46 meV per atom above its competing phases of other formulas, so it is taken as level with them, which narrows the chemical potentials' range or fixes them.", "At a charge of +1 at least one starting structure didn't settle, or rearranged the whole cell, and is left out. At a charge of −1 or above, the vacancy's holes can bond the anions around it in many ways. So further starting structures brought those anions together, or moved one towards the empty site. The most promising new structures, if any, were also relaxed in r²SCAN+rVV10, and count where it finds them clearly lower. A still lower one isn't ruled out.", "With the Fermi level at the valence-band top, the formation energy is 4.69 eV at a charge of +1. By these runs that charge is never stable, and in a larger cell the defect may not keep it.", "With the Fermi level less than 0.07 eV below the conduction-band bottom its energy is below zero, so it would form until it had pushed the Fermi level back.", "With so narrow a gap in r²SCAN the bands are far from parabolic, so the band mass is rough, and so is a shallow level's depth.", "The remaining notes are on the crystal's structure and ground state.", "Another structure of this formula, one built by analogy with a form of TlScSe₂, in space group R-3m, lies 10 meV per atom below the crystal.", "In r²SCAN+rVV10, a gap as narrow as this crystal's is often half the real one, or less."]}, "run_times": {"this_property": ["Our DFT code, r²SCAN single point, 3 runs (4 atoms): from 7 s (100 k-points) to 36 s (2,646 k-points) on 4 vCPUs (AMD EPYC), summing to 52 s.", "Our DFT code, r²SCAN single point with band energies, 3 runs (4 atoms, 256 k-points): from 11 s (bands at 19 k-points) to 20 s (bands at 151 k-points) on 4 vCPUs (AMD EPYC), summing to 43 s.", "Our DFT code, HSE06 single point with band energies (4 atoms, 196 k-points, bands at 2 k-points): 53 s on 16 vCPUs (AMD EPYC).", "Our DFT code, r²SCAN single point with band energies (4 atoms, 256 k-points, bands at 4 k-points): 7 s on 4 vCPUs (AMD EPYC).", "Our DFT code, r²SCAN DFPT Γ-point phonons, permittivity and Born charges with their ground state (4 atoms, 256 k-points, 500-point k-mesh for the density and further k-points of its own for the field's response): 35 s on 16 vCPUs (AMD EPYC).", "Our DFT code, r²SCAN DFPT Γ-point phonons with their ground state (4 atoms, 1,323 k-points): 27 s on 16 vCPUs (AMD EPYC).", "pydefect, finite-size charge corrections, 24 runs: 2 s each on 4 vCPUs (Intel Xeon), summing to 48 s.", "Its runs, timed or not, include those on the perfect crystal, and any on an element, but not those behind its hull of competing phases."]}}